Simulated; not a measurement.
{"material": "Bi(0001) on AlN(11−20) (wurtzite structure)", "family": "metal films on covalent crystals", "design": {"metal": "Bi(0001)", "substrate": "AlN(11-20)"}, "interface": "Bi(0001) on AlN(11−20) (wurtzite structure)", "metal_structure": "α-arsenic", "model": "A clean film on a clean face, at 0 K. It is strained to a common cell with at least six of its atoms to a layer, and never to a smaller one or a multiple of that, even where the two lattices match, so it usually meets the face at many different sites. The work of adhesion is the work to part them, or twice the metal's surface energy if that is less. The contact angle follows from it by the Young–Dupré equation.", "method": "r²SCAN+rVV10 with PAW at 450 eV, in the DFT code. The learned potential PET-MAD searched for the face's reconstruction and the film's placing, and DFT relaxed the lowest that it found, with the ceramic's lower half held and the film's outer layers rigid. There is no dipole correction. Each material's crystal and surface energy, and an insulator's band edges, were calculated once beforehand, and aren't among this design's timed runs.", "check_against_measurements": {"summary": "This method failed its check. The work of adhesion was compared with published wetting, mostly read at second hand. Nearly all is of liquid drops, whose works were divided by 0.78, the median ratio of the liquids' measured tensions to the calculated surface energies. On 27 pairs, changes were 0.65 J/m² off, where 0.45 was allowed and predicting none gives 0.61, and the values were 0.7 J/m² too high on average, perhaps because the measured faces were oxidised. Changes of metal on one crystal were 0.44 off, against 0.70, and changes of crystal 0.92, against 0.36. The angle was not scored, and the height and the barrier are unchecked. Only six of the listed crystals were compared, and no film of Sb, Bi or a compound.", "properties": {}}, "warnings": ["To fit the cell, the film is strained by over 7% in one direction, far more than a thick film would hold. The work to part is that strained film's, while the metal's surface energy, which sets the contact angle and caps the work of adhesion, is the unstrained one.", "There is no spin–orbit coupling, which weakens the bonds of metallic bismuth, and lowers the conduction edge of a compound of lead or bismuth."], "work_of_adhesion_J_per_m2": 0.52, "work_to_part_J_per_m2": 0.52, "work_to_part_before_sides_relax_J_per_m2": 0.59, "work_to_part_by_PET_MAD_J_per_m2": 0.27, "given_back_as_sides_relax_J_per_m2": {"film": 0.03, "ceramic": 0.04}, "contact_angle_degrees": 47, "metal_surface_energy_J_per_m2": 0.31, "ceramic_surface_energy_mean_of_both_faces_J_per_m2": 2.71, "first_layer_above_highest_ceramic_atom_angstrom": 2.62, "first_layer_to_nearest_ceramic_atom": {"Bi–Al": {"least_angstrom": 2.97, "mean_angstrom": 3.06, "film_atoms": 6, "film_atoms_near_the_least": 6, "near_means_within_angstrom": 0.35}, "Bi–N": {"least_angstrom": 3.15, "mean_angstrom": 3.32, "film_atoms": 6, "film_atoms_near_the_least": 5, "near_means_within_angstrom": 0.35}}, "in_the_top_angstrom_of_a_cell_of_the_bare_face": "2 N and 2 Al", "area_angstrom2": 106.9, "film_principal_strains": [0.0889, -0.0755], "angle_as_laid_between_film_shortest_in_plane_bond_and_face_shortest_repeat_degrees": 12.2, "k_mesh": [4, 2, 1], "electron_barrier_with_HSE06_edges_eV": 3.53, "ceramic_HSE06_gap_on_its_mesh_eV": 5.63, "barrier_range_over_the_middle_atoms_eV": 0.14, "barrier_definition": "The bulk's HSE06 conduction edge, lined up on the electrostatic potential at the slab's middle atoms, less the slab's r²SCAN+rVV10 Fermi level. The range is the span of those atoms' line-ups. That span is between single sites of a thin, relaxed slab, and isn't the mean's error. In 173 test designs the innermost atoms alone moved the mean by at most about 0.25 eV.", "bulk_HSE06_and_r2SCAN_edges_seconds_on_16_CPUs": 20, "crystals": ["Bi is indexed in R-3m, with a = 4.521 Å, c = 12.034 Å, as DFT relaxed it. It started from the Crystallography Open Database's entry 9009658, which PET-MAD relaxed first."], "structure_relaxed_by_PET_MAD": {"cell_angstrom": [[-5.374, 4.973, 0.0], [-10.749, -9.945, 0.0], [0.0, 0.0, 31.218]], "elements": ["Al", "Al", "Al", "Al", "Al", "Al", "Al", "Al", "N", "N", "N", "N", "N", "N", "N", "N", "Al", "Al", "Al", "Al", "N", "N", "N", "N", "Al", "Al", "Al", "Al", "N", "N", "N", "N", "Al", "Al", "Al", "Al", "N", "N", "N", "N", "Al", "Al", "Al", "Al", "N", "N", "N", "N", "Al", "Al", "Al", "Al", "Al", "Al", "Al", "Al", "N", "N", "N", "N", "N", "N", "N", "N", "Al", "Al", "Al", "Al", "Al", "Al", "Al", "Al", "N", "N", "N", "N", "N", "N", "N", "N", "Al", "Al", "Al", "Al", "N", "N", "N", "N", "Al", "Al", "Al", "Al", "N", "N", "N", "N", "Bi", "Bi", "Bi", "Bi", "Bi", "Bi", "Bi", "Bi", "Bi", "Bi", "Bi", "Bi", "Bi", "Bi", "Bi", "Bi", "Bi", "Bi", "Bi", "Bi", "Bi", "Bi", "Bi", "Bi", "Bi", "Bi", "Bi", "Bi", "Bi", "Bi", "Bi", "Bi", "Bi", "Bi", "Bi", "Bi"], "positions_angstrom": [[-6.111, -5.057, 5.665], [-11.485, -5.057, 5.665], [-0.736, -0.084, 5.665], [-6.111, -0.084, 5.665], [-10.015, -2.571, 5.665], [-10.015, -7.544, 5.665], [-4.64, 2.401, 5.665], [-4.64, -2.571, 5.665], [-6.269, -1.848, 5.5], [-11.644, -1.848, 5.5], [-11.644, -6.821, 5.5], [-6.269, 3.124, 5.5], [-9.856, -4.335, 5.5], [-15.23, -4.335, 5.5], [-4.481, 0.638, 5.5], [-9.856, 0.638, 5.5], [-8.949, -4.956, 6.987], [-14.324, -4.956, 6.987], [-3.575, 0.017, 6.987], [-8.949, 0.017, 6.987], [-8.956, -1.881, 7.018], [-8.956, -6.853, 7.018], [-3.582, 3.092, 7.018], [-3.582, -1.881, 7.018], [-7.175, -2.469, 6.987], [-12.549, -2.469, 6.987], [-12.549, -7.442, 6.987], [-7.175, 2.504, 6.987], [-7.168, -4.367, 7.019], [-12.542, -4.367, 7.019], [-1.794, 0.606, 7.019], [-7.168, 0.606, 7.019], [-6.27, -4.969, 8.59], [-11.645, -4.969, 8.59], [-0.896, 0.004, 8.59], [-6.27, 0.004, 8.59], [-6.27, -1.894, 8.59], [-11.645, -1.894, 8.59], [-11.645, -6.867, 8.59], [-6.27, 3.078, 8.59], [-9.853, -2.483, 8.59], [-9.853, -7.456, 8.59], [-4.479, 2.49, 8.59], [-4.479, -2.483, 8.59], [-9.853, -4.38, 8.59], [-15.228, -4.38, 8.59], [-4.479, 0.592, 8.59], [-9.853, 0.592, 8.59], [-8.955, -4.967, 10.138], [-14.333, -4.967, 10.127], [-3.581, 0.001, 10.134], [-8.951, 0.002, 10.137], [-7.167, -2.486, 10.119], [-12.543, -2.482, 10.134], [-12.545, -7.454, 10.14], [-7.169, 2.492, 10.13], [-8.962, -1.899, 10.143], [-8.966, -6.868, 10.146], [-3.591, 3.078, 10.139], [-3.587, -1.898, 10.133], [-7.156, -4.386, 10.145], [-12.534, -4.384, 10.144], [-1.788, 0.591, 10.146], [-7.159, 0.592, 10.143], [-6.245, -4.969, 11.735], [-11.633, -4.969, 11.74], [-0.908, 0.011, 11.746], [-6.261, 0.016, 11.732], [-9.86, -2.47, 11.741], [-9.874, -7.44, 11.742], [-4.492, 2.487, 11.726], [-4.471, -2.488, 11.722], [-6.249, -1.877, 11.68], [-11.641, -1.889, 11.714], [-11.656, -6.866, 11.723], [-6.269, 3.088, 11.699], [-9.853, -4.366, 11.715], [-15.249, -4.364, 11.699], [-4.481, 0.596, 11.701], [-9.839, 0.59, 11.71], [-8.808, -5.03, 13.102], [-14.189, -5.078, 13.019], [-3.49, -0.09, 13.117], [-8.831, -0.052, 13.153], [-8.93, -1.86, 13.232], [-8.961, -6.81, 13.221], [-3.606, 3.105, 13.218], [-3.57, -1.887, 13.208], [-7.299, -2.57, 13.009], [-12.69, -2.57, 13.084], [-12.68, -7.533, 13.142], [-7.28, 2.411, 13.1], [-7.143, -4.334, 13.22], [-12.566, -4.354, 13.214], [-1.821, 0.608, 13.257], [-7.142, 0.62, 13.251], [-16.938, -6.007, 15.646], [-17.774, -1.748, 16.018], [-20.627, -9.118, 15.811], [-21.412, -5.004, 15.647], [-23.972, -12.502, 16.072], [-25.167, -8.457, 15.848], [-19.506, -6.722, 17.313], [-20.452, -2.702, 17.404], [-23.126, -9.981, 17.511], [-24.065, -5.954, 17.224], [-15.929, -3.657, 17.363], [-27.535, -9.334, 17.645], [-18.016, -4.264, 20.094], [-13.537, -5.093, 20.094], [-21.598, -7.579, 20.094], [-17.12, -8.408, 20.094], [-25.182, -10.894, 20.094], [-20.703, -11.723, 20.094], [-16.224, -5.922, 21.707], [-17.12, -1.778, 21.707], [-19.807, -9.237, 21.707], [-20.703, -5.093, 21.707], [-23.39, -12.552, 21.707], [-24.286, -8.408, 21.707], [-18.911, -6.75, 24.105], [-19.807, -2.606, 24.105], [-22.494, -10.065, 24.105], [-23.39, -5.922, 24.105], [-15.328, -3.435, 24.105], [-26.973, -9.237, 24.105], [-18.016, -4.264, 25.718], [-13.537, -5.093, 25.718], [-21.598, -7.579, 25.718], [-17.12, -8.408, 25.718], [-25.182, -10.894, 25.718], [-20.703, -11.723, 25.718]]}, "structure_relaxed_by_DFT": {"cell_angstrom": [[-5.374, 4.973, 0.0], [-10.749, -9.945, 0.0], [0.0, 0.0, 31.218]], "elements": ["Al", "Al", "Al", "Al", "Al", "Al", "Al", "Al", "N", "N", "N", "N", "N", "N", "N", "N", "Al", "Al", "Al", "Al", "N", "N", "N", "N", "Al", "Al", "Al", "Al", "N", "N", "N", "N", "Al", "Al", "Al", "Al", "N", "N", "N", "N", "Al", "Al", "Al", "Al", "N", "N", "N", "N", "Al", "Al", "Al", "Al", "Al", "Al", "Al", "Al", "N", "N", "N", "N", "N", "N", "N", "N", "Al", "Al", "Al", "Al", "Al", "Al", "Al", "Al", "N", "N", "N", "N", "N", "N", "N", "N", "Al", "Al", "Al", "Al", "N", "N", "N", "N", "Al", "Al", "Al", "Al", "N", "N", "N", "N", "Bi", "Bi", "Bi", "Bi", "Bi", "Bi", "Bi", "Bi", "Bi", "Bi", "Bi", "Bi", "Bi", "Bi", "Bi", "Bi", "Bi", "Bi", "Bi", "Bi", "Bi", "Bi", "Bi", "Bi", "Bi", "Bi", "Bi", "Bi", "Bi", "Bi", "Bi", "Bi", "Bi", "Bi", "Bi", "Bi"], "positions_angstrom": [[-6.111, -5.057, 5.665], [-11.485, -5.057, 5.665], [-0.736, -0.084, 5.665], [-6.111, -0.084, 5.665], [-10.015, -2.571, 5.665], [-10.015, -7.544, 5.665], [-4.64, 2.401, 5.665], [-4.64, -2.571, 5.665], [-6.269, -1.848, 5.5], [-11.644, -1.848, 5.5], [-11.644, -6.821, 5.5], [-6.269, 3.124, 5.5], [-9.856, -4.335, 5.5], [-15.23, -4.335, 5.5], [-4.481, 0.638, 5.5], [-9.856, 0.638, 5.5], [-8.949, -4.956, 6.987], [-14.324, -4.956, 6.987], [-3.575, 0.017, 6.987], [-8.949, 0.017, 6.987], [-8.956, -1.881, 7.018], [-8.956, -6.853, 7.018], [-3.582, 3.092, 7.018], [-3.582, -1.881, 7.018], [-7.175, -2.469, 6.987], [-12.549, -2.469, 6.987], [-12.549, -7.442, 6.987], [-7.175, 2.504, 6.987], [-7.168, -4.367, 7.019], [-12.542, -4.367, 7.019], [-1.794, 0.606, 7.019], [-7.168, 0.606, 7.019], [-6.27, -4.969, 8.59], [-11.645, -4.969, 8.59], [-0.896, 0.004, 8.59], [-6.27, 0.004, 8.59], [-6.27, -1.894, 8.59], [-11.645, -1.894, 8.59], [-11.645, -6.867, 8.59], [-6.27, 3.078, 8.59], [-9.853, -2.483, 8.59], [-9.853, -7.456, 8.59], [-4.479, 2.49, 8.59], [-4.479, -2.483, 8.59], [-9.853, -4.38, 8.59], [-15.228, -4.38, 8.59], [-4.479, 0.592, 8.59], [-9.853, 0.592, 8.59], [-8.956, -4.965, 10.136], [-14.334, -4.966, 10.126], [-3.582, 0.003, 10.135], [-8.952, 0.005, 10.138], [-7.168, -2.482, 10.12], [-12.546, -2.48, 10.137], [-12.547, -7.453, 10.139], [-7.17, 2.493, 10.131], [-8.963, -1.896, 10.139], [-8.967, -6.865, 10.14], [-3.592, 3.081, 10.138], [-3.587, -1.896, 10.131], [-7.158, -4.382, 10.141], [-12.536, -4.381, 10.14], [-1.789, 0.593, 10.14], [-7.16, 0.593, 10.138], [-6.248, -4.96, 11.732], [-11.637, -4.959, 11.736], [-0.909, 0.018, 11.739], [-6.262, 0.023, 11.73], [-9.865, -2.462, 11.735], [-9.877, -7.433, 11.732], [-4.494, 2.494, 11.726], [-4.473, -2.479, 11.724], [-6.252, -1.873, 11.676], [-11.647, -1.881, 11.712], [-11.66, -6.855, 11.712], [-6.271, 3.095, 11.693], [-9.857, -4.358, 11.706], [-15.25, -4.357, 11.69], [-4.481, 0.603, 11.698], [-9.844, 0.599, 11.705], [-8.824, -5.02, 13.106], [-14.2, -5.055, 13.033], [-3.491, -0.069, 13.132], [-8.839, -0.038, 13.157], [-8.937, -1.845, 13.217], [-8.969, -6.804, 13.21], [-3.605, 3.122, 13.218], [-3.566, -1.869, 13.205], [-7.301, -2.551, 13.019], [-12.686, -2.548, 13.11], [-12.672, -7.512, 13.149], [-7.275, 2.424, 13.11], [-7.154, -4.323, 13.213], [-12.567, -4.34, 13.211], [-1.819, 0.63, 13.244], [-7.15, 0.631, 13.238], [-16.843, -6.057, 15.642], [-17.687, -1.762, 15.998], [-20.54, -9.166, 15.849], [-21.292, -5.055, 15.719], [-23.829, -12.521, 16.104], [-25.064, -8.541, 15.894], [-19.398, -6.776, 17.353], [-20.353, -2.714, 17.428], [-23.007, -10.026, 17.59], [-23.995, -6.021, 17.274], [-15.848, -3.696, 17.339], [-27.432, -9.381, 17.686], [-18.036, -4.269, 20.016], [-13.557, -5.097, 20.016], [-21.619, -7.584, 20.016], [-17.14, -8.412, 20.016], [-25.202, -10.899, 20.016], [-20.723, -11.728, 20.016], [-16.245, -5.926, 21.629], [-17.14, -1.782, 21.629], [-19.828, -9.241, 21.629], [-20.723, -5.097, 21.629], [-23.411, -12.556, 21.629], [-24.306, -8.412, 21.629], [-18.932, -6.755, 24.027], [-19.828, -2.611, 24.027], [-22.515, -10.07, 24.027], [-23.411, -5.926, 24.027], [-15.349, -3.44, 24.027], [-26.994, -9.241, 24.027], [-18.036, -4.269, 25.64], [-13.557, -5.097, 25.64], [-21.619, -7.584, 25.64], [-17.14, -8.412, 25.64], [-25.202, -10.899, 25.64], [-20.723, -11.728, 25.64]]}, "run_times": ["search of a film's placings with PET-MAD (132 atoms): 64 s on 16 vCPUs (Intel Xeon).", "r²SCAN+rVV10 relaxation of a slab, 5 runs (36 to 132 atoms): 42 to 217 s each on 16 vCPUs (Intel Xeon).", "r²SCAN+rVV10 levels of a slab (132 atoms): 105 s on 16 vCPUs (Intel Xeon)."]}